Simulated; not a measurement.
{"series": "The ions of MoCl₄₋ₙ(NH2)ₙ, in the gas", "what_changes": "the number of Cl ligands that NH2 replaces, n", "about": "These values are gathered from the members' own records, and the series may have further members that aren't given here. A pair of members is compared in the methods that have both. The methods disagree on it if two put it in opposite orders, each by more than any stated margin, and it's otherwise too close to tell if one is within that margin. Signs are counted likewise. A percentage is null where the mean size is within the margin. Agreement between methods doesn't show that they're right.", "quantities": [{"quantity": "the vertical ionisation energy, in eV", "methods_and_checks": ["Single points in PySCF, in a triple-zeta basis with diffuse functions (quadruple zeta for CCSD(T)), on ωB97X-D3(BJ) structures, with a shared spin–orbit shift and, unless the value is vertical, zero-point energy. A member may never have been made. The check that follows covers only the members that are marked as within it. On 24 measured vertical ionisation energies of transition metals' compounds (d⁰ and d¹⁰ halides and oxides, metallocenes and two carbonyls), ωB97M-V is off by a mean of 0.22 eV (2.3%), which passes the limit of 5% that was set beforehand, as do its trends."], "members": [{"member": "MoCl4", "ωB97M-V": 9.15, "PBE0-D3(BJ)": 8.98, "r²SCAN-D4": 8.7, "B2GP-PLYP-D3(BJ)": 8.69, "CCSD(T)": 8.89}, {"member": "MoCl3(NH2)", "ωB97M-V": 8.47, "PBE0-D3(BJ)": 8.29, "r²SCAN-D4": 8.02, "B2GP-PLYP-D3(BJ)": 8.09, "CCSD(T)": 8.2}, {"member": "Mo(NH2)4", "ωB97M-V": 6.1, "PBE0-D3(BJ)": 5.86, "r²SCAN-D4": 5.58, "B2GP-PLYP-D3(BJ)": 5.83, "CCSD(T)": 5.96}], "agreement": {"margin": 0.05, "all methods": {"on_each_member's_sign": {"agree": 3, "disagree": 0}, "on_each_pair's_order": {"agree": 3, "disagree": 0}}, "PBE0-D3(BJ) against ωB97M-V": {"on_each_member's_sign": {"agree": 3, "disagree": 0}, "on_each_pair's_order": {"agree": 3, "disagree": 0}, "mean_difference": -0.197, "mean_absolute_difference_as_percent_of_the_mean_size": 2.5, "mean_absolute_difference_in_changes_between_members_as_percent_of_their_mean_size": 2.3}, "r²SCAN-D4 against ωB97M-V": {"on_each_member's_sign": {"agree": 3, "disagree": 0}, "on_each_pair's_order": {"agree": 3, "disagree": 0}, "mean_difference": -0.473, "mean_absolute_difference_as_percent_of_the_mean_size": 6.0, "mean_absolute_difference_in_changes_between_members_as_percent_of_their_mean_size": 2.3}, "B2GP-PLYP-D3(BJ) against ωB97M-V": {"on_each_member's_sign": {"agree": 3, "disagree": 0}, "on_each_pair's_order": {"agree": 3, "disagree": 0}, "mean_difference": -0.37, "mean_absolute_difference_as_percent_of_the_mean_size": 4.7, "mean_absolute_difference_in_changes_between_members_as_percent_of_their_mean_size": 6.2}, "CCSD(T) against ωB97M-V": {"on_each_member's_sign": {"agree": 3, "disagree": 0}, "on_each_pair's_order": {"agree": 3, "disagree": 0}, "mean_difference": -0.223, "mean_absolute_difference_as_percent_of_the_mean_size": 2.8, "mean_absolute_difference_in_changes_between_members_as_percent_of_their_mean_size": 4.3}}}, {"quantity": "the adiabatic ionisation energy, in eV", "methods_and_checks": ["Single points in PySCF, in a triple-zeta basis with diffuse functions (quadruple zeta for CCSD(T)), on ωB97X-D3(BJ) structures, with a shared spin–orbit shift and, unless the value is vertical, zero-point energy. A member may never have been made. Each ion has the lowest form that any start reached. Other isomers weren't searched for, and may lie lower. The check that follows covers only the members that are marked as within it. On 23 measured adiabatic ionisation energies of transition metals' compounds (small oxides, carbonyls, Cp compounds and three monofluorides), ωB97M-V is off by a mean of 0.22 eV (2.9%), which passes the limit of 5% that was set beforehand, as do its trends."], "members": [{"member": "MoCl4", "ωB97M-V": 8.97, "PBE0-D3(BJ)": 8.8, "r²SCAN-D4": 8.61, "B2GP-PLYP-D3(BJ)": 8.61, "CCSD(T)": 8.79}, {"member": "MoCl3(NH2)", "ωB97M-V": 8.15, "PBE0-D3(BJ)": 7.97, "r²SCAN-D4": 7.79, "B2GP-PLYP-D3(BJ)": 7.82, "CCSD(T)": 7.97}, {"member": "Mo(NH2)4", "ωB97M-V": 5.96, "PBE0-D3(BJ)": 5.72, "r²SCAN-D4": 5.5, "B2GP-PLYP-D3(BJ)": 5.74, "CCSD(T)": 5.88}], "agreement": {"margin": 0.05, "all methods": {"on_each_member's_sign": {"agree": 3, "disagree": 0}, "on_each_pair's_order": {"agree": 3, "disagree": 0}}, "PBE0-D3(BJ) against ωB97M-V": {"on_each_member's_sign": {"agree": 3, "disagree": 0}, "on_each_pair's_order": {"agree": 3, "disagree": 0}, "mean_difference": -0.197, "mean_absolute_difference_as_percent_of_the_mean_size": 2.6, "mean_absolute_difference_in_changes_between_members_as_percent_of_their_mean_size": 2.3}, "r²SCAN-D4 against ωB97M-V": {"on_each_member's_sign": {"agree": 3, "disagree": 0}, "on_each_pair's_order": {"agree": 3, "disagree": 0}, "mean_difference": -0.393, "mean_absolute_difference_as_percent_of_the_mean_size": 5.1, "mean_absolute_difference_in_changes_between_members_as_percent_of_their_mean_size": 3.3}, "B2GP-PLYP-D3(BJ) against ωB97M-V": {"on_each_member's_sign": {"agree": 3, "disagree": 0}, "on_each_pair's_order": {"agree": 3, "disagree": 0}, "mean_difference": -0.303, "mean_absolute_difference_as_percent_of_the_mean_size": 3.9, "mean_absolute_difference_in_changes_between_members_as_percent_of_their_mean_size": 4.7}, "CCSD(T) against ωB97M-V": {"on_each_member's_sign": {"agree": 3, "disagree": 0}, "on_each_pair's_order": {"agree": 3, "disagree": 0}, "mean_difference": -0.147, "mean_absolute_difference_as_percent_of_the_mean_size": 1.9, "mean_absolute_difference_in_changes_between_members_as_percent_of_their_mean_size": 3.3}}}, {"quantity": "the adiabatic electron affinity, in eV", "methods_and_checks": ["Single points in PySCF, in a triple-zeta basis with diffuse functions (quadruple zeta for CCSD(T)), on ωB97X-D3(BJ) structures, with a shared spin–orbit shift and, unless the value is vertical, zero-point energy. A member may never have been made. Each ion has the lowest form that any start reached. Other isomers weren't searched for, and may lie lower. The check that follows covers only the members that are marked as within it. On 36 measured adiabatic electron affinities of transition metals' compounds (mostly oxides and carbonyls, with only two halides), ωB97M-V is off by a mean of 0.20 eV (9.8%), which passes the limit of 12% that was set beforehand, as do its trends."], "members": [{"member": "MoCl4", "ωB97M-V": 2.92, "PBE0-D3(BJ)": 2.69, "r²SCAN-D4": 2.51, "B2GP-PLYP-D3(BJ)": 2.66, "CCSD(T)": 2.83}, {"member": "MoCl3(NH2)", "ωB97M-V": 2.51, "PBE0-D3(BJ)": 2.3, "r²SCAN-D4": 2.18, "B2GP-PLYP-D3(BJ)": 2.29, "CCSD(T)": 2.45}, {"member": "Mo(NH2)4", "note": "The quartet of Mo(NH2)4⁻ lies too close to its doublet to be sure of its spin.", "ωB97M-V": 0.12, "PBE0-D3(BJ)": -0.09, "r²SCAN-D4": 0.03, "B2GP-PLYP-D3(BJ)": 0.02, "CCSD(T)": 0.24}], "agreement": {"margin": 0.05, "all methods": {"on_each_member's_sign": {"agree": 2, "disagree": 1}, "on_each_pair's_order": {"agree": 3, "disagree": 0}}, "PBE0-D3(BJ) against ωB97M-V": {"on_each_member's_sign": {"agree": 2, "disagree": 1}, "on_each_pair's_order": {"agree": 3, "disagree": 0}, "mean_difference": -0.217, "mean_absolute_difference_as_percent_of_the_mean_size": 11.7, "mean_absolute_difference_in_changes_between_members_as_percent_of_their_mean_size": 0.7}, "r²SCAN-D4 against ωB97M-V": {"on_each_member's_sign": {"agree": 2, "disagree": 0, "too_close_to_tell": 1}, "on_each_pair's_order": {"agree": 3, "disagree": 0}, "mean_difference": -0.277, "mean_absolute_difference_as_percent_of_the_mean_size": 15.0, "mean_absolute_difference_in_changes_between_members_as_percent_of_their_mean_size": 11.4}, "B2GP-PLYP-D3(BJ) against ωB97M-V": {"on_each_member's_sign": {"agree": 2, "disagree": 0, "too_close_to_tell": 1}, "on_each_pair's_order": {"agree": 3, "disagree": 0}, "mean_difference": -0.193, "mean_absolute_difference_as_percent_of_the_mean_size": 10.5, "mean_absolute_difference_in_changes_between_members_as_percent_of_their_mean_size": 5.7}, "CCSD(T) against ωB97M-V": {"on_each_member's_sign": {"agree": 3, "disagree": 0}, "on_each_pair's_order": {"agree": 3, "disagree": 0}, "mean_difference": -0.01, "mean_absolute_difference_as_percent_of_the_mean_size": 4.9, "mean_absolute_difference_in_changes_between_members_as_percent_of_their_mean_size": 7.5}}}, {"quantity": "the peak of the total cross section for ionisation by electrons, in Å²", "methods_and_checks": ["The binary-encounter-Bethe (BEB) model, on PySCF's Hartree–Fock orbitals with its threshold moved to DFT's ionisation energy, or on G₀W₀'s levels from ωB97X-D3(BJ). Both have core potentials beyond Ne. On 1 measured peak cross section of a transition metal's compound, BEB on Hartree–Fock's levels is off by 0.30 Å² (2.0%), but that is too few to judge."], "members": [{"member": "MoCl4", "BEB on Hartree–Fock's levels": 15.7, "BEB on G₀W₀'s levels": 18.2}, {"member": "MoCl3(NH2)", "BEB on Hartree–Fock's levels": 15.5, "BEB on G₀W₀'s levels": 18.3}, {"member": "Mo(NH2)4", "BEB on Hartree–Fock's levels": 16.6, "BEB on G₀W₀'s levels": 19.5}], "agreement": {"BEB on G₀W₀'s levels against BEB on Hartree–Fock's levels": {"on_each_member's_sign": {"agree": 3, "disagree": 0}, "on_each_pair's_order": {"agree": 2, "disagree": 1}, "mean_difference": 2.73, "mean_absolute_difference_as_percent_of_the_mean_size": 17.2, "mean_absolute_difference_in_changes_between_members_as_percent_of_their_mean_size": 36.4}}}, {"quantity": "the mean static electronic polarisability, in Å³", "methods_and_checks": ["ωB97M-V without its VV10 term, in PySCF, with all electrons in x2c-TZVPPall and diffuse functions. The polarisability is the electronic part alone, from the dipole in small static fields. The check that follows covers only the members that are marked as within it. On 16 measured polarisabilities (of hydrides, halides, three metallocenes and OsO4), ωB97M-V is off by a mean of 0.31 Å³ (3.6%), which passes the limit of 6% that was set beforehand, as do its trends."], "members": [{"member": "MoCl4", "ωB97M-V": 15.2}, {"member": "MoCl3(NH2)", "ωB97M-V": 14.3}, {"member": "Mo(NH2)4", "ωB97M-V": 12.8}]}]}